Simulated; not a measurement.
{"formula": "Fe(C4H4N8)(SCN)2·2H2O", "space_group": "P-1", "property": "infrared spectrum", "method": {"name": "r²SCAN+rVV10, from the harmonic vibrations at Γ and the Born charges, with the response to a field in r²SCAN", "program": "dft", "known_error": "In our tests of r²SCAN on 200 measured infrared and Raman lines of 41 crystals, half of the frequencies were within 1.6% and nine in ten within 7%, soft ones worst, but no intensity was compared with a measurement."}, "notes": ["By symmetry, the optical modes are 42Ag, seen in Raman spectra alone; and 42Au, seen in infrared spectra alone.", "Only a few kinds of bond are examined in naming a mode's motion, so it may also stretch others.", "The lines are at their harmonic, transverse frequencies. Stability away from Γ wasn't calculated. Intensities are areas, averaged over directions and for a mole of the formula as it's written. A relative one has the largest as 100, and is null where symmetry forbids the line. Only the main shares of the kinetic energy are given.", "Harmonic stretches of bonds to H lie several per cent above the real ones."], "caution": "The crystal's structure or ground state is in some doubt; see the notes after the results.", "values": {"infrared_active_lines": 42, "strongest_line_cm-1": 3226, "its_intensity_km_per_mol": 4577, "total_intensity_km_per_mol": 15613, "highest_polar_longitudinal_frequency_cm-1": 3414, "lines": [{"frequency_cm-1": 61, "symmetry": "Ag", "relative_intensity": null, "raman_active": true, "kinetic_energy": "S 43%, N 26%, C 20%"}, {"frequency_cm-1": 80, "symmetry": "Au", "relative_intensity": 0, "raman_active": false, "kinetic_energy": "S 53%, N 20%"}, {"frequency_cm-1": 110, "symmetry": "Ag", "relative_intensity": null, "raman_active": true, "kinetic_energy": "S 50%, N 19%, C 16%", "motion": "shifts SCN groups"}, {"frequency_cm-1": 116, "symmetry": "Au", "relative_intensity": 0, "raman_active": false, "kinetic_energy": "N 52%, S 25%"}, {"frequency_cm-1": 125, "symmetry": "Ag", "relative_intensity": null, "raman_active": true, "kinetic_energy": "S 44%, N 25%, C 15%"}, {"frequency_cm-1": 133, "symmetry": "Au", "relative_intensity": 0, "raman_active": false, "kinetic_energy": "N 39%, S 31%, C 18%"}, {"frequency_cm-1": 135, "symmetry": "Ag", "relative_intensity": null, "raman_active": true, "kinetic_energy": "N 36%, S 30%, C 17%"}, {"frequency_cm-1": 140, "symmetry": "Au", "relative_intensity": 1, "raman_active": false, "kinetic_energy": "S 39%, N 34%, C 21%"}, {"frequency_cm-1": 147, "symmetry": "Au", "relative_intensity": 0, "raman_active": false, "kinetic_energy": "C 41%, N 33%", "motion": "bends C₄H₄N₈ groups"}, {"frequency_cm-1": 148, "symmetry": "Ag", "relative_intensity": null, "raman_active": true, "kinetic_energy": "C 46%, N 37%", "motion": "turns C₄H₄N₈ groups"}, {"frequency_cm-1": 169, "symmetry": "Ag", "relative_intensity": null, "raman_active": true, "kinetic_energy": "N 55%, C 24%"}, {"frequency_cm-1": 207, "symmetry": "Ag", "relative_intensity": null, "raman_active": true, "kinetic_energy": "O 40%, N 32%"}, {"frequency_cm-1": 239, "symmetry": "Au", "relative_intensity": 0, "raman_active": false, "kinetic_energy": "O 47%, N 23%"}, {"frequency_cm-1": 239, "symmetry": "Ag", "relative_intensity": null, "raman_active": true, "kinetic_energy": "S 54%, N 18%, C 16%", "motion": "shifts SCN groups"}, {"frequency_cm-1": 254, "symmetry": "Au", "relative_intensity": 0, "raman_active": false, "kinetic_energy": "O 37%, N 23%, S 18%"}, {"frequency_cm-1": 257, "symmetry": "Ag", "relative_intensity": null, "raman_active": true, "kinetic_energy": "N 56%, C 29%"}, {"frequency_cm-1": 265, "symmetry": "Au", "relative_intensity": 0, "raman_active": false, "kinetic_energy": "N 56%, C 22%"}, {"frequency_cm-1": 270, "symmetry": "Au", "relative_intensity": 2, "raman_active": false, "kinetic_energy": "N 51%, C 28%"}, {"frequency_cm-1": 280, "symmetry": "Ag", "relative_intensity": null, "raman_active": true, "kinetic_energy": "N 44%, O 26%, C 20%"}, {"frequency_cm-1": 285, "symmetry": "Au", "relative_intensity": 0, "raman_active": false, "kinetic_energy": "O 43%, N 31%, C 16%"}, {"frequency_cm-1": 298, "symmetry": "Ag", "relative_intensity": null, "raman_active": true, "kinetic_energy": "N 55%, C 24%"}, {"frequency_cm-1": 303, "symmetry": "Ag", "relative_intensity": null, "raman_active": true, "kinetic_energy": "N 54%, C 20%, O 15%", "motion": "bends C₄H₄N₈ groups"}, {"frequency_cm-1": 334, "symmetry": "Au", "relative_intensity": 0, "raman_active": false, "kinetic_energy": "N 34%, C 25%, O 24%"}, {"frequency_cm-1": 350, "symmetry": "Ag", "relative_intensity": null, "raman_active": true, "kinetic_energy": "N 93%", "motion": "bends C₄H₄N₈ groups"}, {"frequency_cm-1": 370, "symmetry": "Au", "relative_intensity": 2, "raman_active": false, "kinetic_energy": "Fe 56%, C 25%"}, {"frequency_cm-1": 414, "symmetry": "Au", "relative_intensity": 1, "raman_active": false, "kinetic_energy": "Fe 68%"}, {"frequency_cm-1": 419, "symmetry": "Ag", "relative_intensity": null, "raman_active": true, "kinetic_energy": "O 85%", "motion": "shifts H₂O groups"}, {"frequency_cm-1": 431, "symmetry": "Au", "relative_intensity": 0, "raman_active": false, "kinetic_energy": "N 75%, C 17%", "motion": "bends C₄H₄N₈ groups"}, {"frequency_cm-1": 438, "symmetry": "Ag", "relative_intensity": null, "raman_active": true, "kinetic_energy": "N 45%, C 40%", "motion": "bends C₄H₄N₈ groups"}, {"frequency_cm-1": 465, "symmetry": "Au", "relative_intensity": 1, "raman_active": false, "kinetic_energy": "C 45%, N 21%, O 20%", "motion": "bends SCN groups"}, {"frequency_cm-1": 469, "symmetry": "Ag", "relative_intensity": null, "raman_active": true, "kinetic_energy": "C 63%, N 32%", "motion": "bends SCN groups"}, {"frequency_cm-1": 474, "symmetry": "Ag", "relative_intensity": null, "raman_active": true, "kinetic_energy": "C 59%, N 35%", "motion": "bends SCN groups"}, {"frequency_cm-1": 489, "symmetry": "Au", "relative_intensity": 0, "raman_active": false, "kinetic_energy": "N 45%, C 44%", "motion": "bends SCN groups"}, {"frequency_cm-1": 501, "symmetry": "Au", "relative_intensity": 3, "raman_active": false, "kinetic_energy": "Fe 39%, O 25%, N 20%", "motion": "stretches Fe–O"}, {"frequency_cm-1": 569, "symmetry": "Au", "relative_intensity": 6, "raman_active": false, "kinetic_energy": "N 63%, C 22%", "motion": "bends C₄H₄N₈ groups"}, {"frequency_cm-1": 595, "symmetry": "Ag", "relative_intensity": null, "raman_active": true, "kinetic_energy": "H 75%", "motion": "turns H₂O groups"}, {"frequency_cm-1": 609, "symmetry": "Au", "relative_intensity": 5, "raman_active": false, "kinetic_energy": "H 76%, N 17%", "motion": "turns H₂O groups"}, {"frequency_cm-1": 626, "symmetry": "Ag", "relative_intensity": null, "raman_active": true, "kinetic_energy": "H 46%, N 30%, C 24%", "motion": "bends C₄H₄N₈ groups"}, {"frequency_cm-1": 643, "symmetry": "Au", "relative_intensity": 2, "raman_active": false, "kinetic_energy": "N 42%, H 37%, C 21%", "motion": "bends C₄H₄N₈ groups"}, {"frequency_cm-1": 688, "symmetry": "Ag", "relative_intensity": null, "raman_active": true, "kinetic_energy": "N 74%, C 20%", "motion": "bends C₄H₄N₈ groups"}, {"frequency_cm-1": 699, "symmetry": "Au", "relative_intensity": 0, "raman_active": false, "kinetic_energy": "N 77%, C 15%", "motion": "bends C₄H₄N₈ groups"}, {"frequency_cm-1": 722, "symmetry": "Au", "relative_intensity": 0, "raman_active": false, "kinetic_energy": "N 81%", "motion": "bends C₄H₄N₈ groups"}, {"frequency_cm-1": 813, "symmetry": "Ag", "relative_intensity": null, "raman_active": true, "kinetic_energy": "H 90%", "motion": "turns H₂O groups"}, {"frequency_cm-1": 818, "symmetry": "Au", "relative_intensity": 4, "raman_active": false, "kinetic_energy": "H 42%, C 21%, N 20%"}, {"frequency_cm-1": 821, "symmetry": "Ag", "relative_intensity": null, "raman_active": true, "kinetic_energy": "H 69%, C 26%", "motion": "bends C₄H₄N₈ groups"}, {"frequency_cm-1": 824, "symmetry": "Au", "relative_intensity": 3, "raman_active": false, "kinetic_energy": "H 47%, C 24%, N 17%", "motion": "bends C₄H₄N₈ groups"}, {"frequency_cm-1": 827, "symmetry": "Au", "relative_intensity": 7, "raman_active": false, "kinetic_energy": "H 70%", "motion": "turns H₂O groups"}, {"frequency_cm-1": 834, "symmetry": "Ag", "relative_intensity": null, "raman_active": true, "kinetic_energy": "N 40%, S 34%, C 24%", "motion": "stretches C–S"}, {"frequency_cm-1": 881, "symmetry": "Ag", "relative_intensity": null, "raman_active": true, "kinetic_energy": "H 82%, C 16%", "motion": "bends C₄H₄N₈ groups"}, {"frequency_cm-1": 884, "symmetry": "Au", "relative_intensity": 0, "raman_active": false, "kinetic_energy": "H 84%", "motion": "bends C₄H₄N₈ groups"}, {"frequency_cm-1": 891, "symmetry": "Au", "relative_intensity": 6, "raman_active": false, "kinetic_energy": "H 88%", "motion": "turns H₂O groups"}, {"frequency_cm-1": 907, "symmetry": "Ag", "relative_intensity": null, "raman_active": true, "kinetic_energy": "H 57%, N 35%", "motion": "turns H₂O groups"}, {"frequency_cm-1": 916, "symmetry": "Ag", "relative_intensity": null, "raman_active": true, "kinetic_energy": "N 44%, H 41%"}, {"frequency_cm-1": 989, "symmetry": "Ag", "relative_intensity": null, "raman_active": true, "kinetic_energy": "N 72%, C 20%", "motion": "bends C₄H₄N₈ groups"}, {"frequency_cm-1": 991, "symmetry": "Au", "relative_intensity": 2, "raman_active": false, "kinetic_energy": "N 71%, C 21%", "motion": "bends C₄H₄N₈ groups"}, {"frequency_cm-1": 1010, "symmetry": "Au", "relative_intensity": 7, "raman_active": false, "kinetic_energy": "N 82%", "motion": "stretches N–N"}, {"frequency_cm-1": 1037, "symmetry": "Ag", "relative_intensity": null, "raman_active": true, "kinetic_energy": "N 80%", "motion": "stretches N–N"}, {"frequency_cm-1": 1071, "symmetry": "Au", "relative_intensity": 13, "raman_active": false, "kinetic_energy": "C 55%, H 39%", "motion": "bends C₄H₄N₈ groups"}, {"frequency_cm-1": 1081, "symmetry": "Ag", "relative_intensity": null, "raman_active": true, "kinetic_energy": "C 57%, H 31%"}, {"frequency_cm-1": 1183, "symmetry": "Ag", "relative_intensity": null, "raman_active": true, "kinetic_energy": "N 50%, H 42%"}, {"frequency_cm-1": 1196, "symmetry": "Au", "relative_intensity": 23, "raman_active": false, "kinetic_energy": "N 51%, H 32%, C 16%"}, {"frequency_cm-1": 1207, "symmetry": "Au", "relative_intensity": 1, "raman_active": false, "kinetic_energy": "H 69%, N 21%", "motion": "bends C₄H₄N₈ groups"}, {"frequency_cm-1": 1212, "symmetry": "Ag", "relative_intensity": null, "raman_active": true, "kinetic_energy": "H 65%, N 26%", "motion": "bends C₄H₄N₈ groups"}, {"frequency_cm-1": 1337, "symmetry": "Au", "relative_intensity": 6, "raman_active": false, "kinetic_energy": "N 58%, C 29%", "motion": "stretches C–N"}, {"frequency_cm-1": 1352, "symmetry": "Ag", "relative_intensity": null, "raman_active": true, "kinetic_energy": "N 72%, C 18%", "motion": "stretches C–N"}, {"frequency_cm-1": 1379, "symmetry": "Ag", "relative_intensity": null, "raman_active": true, "kinetic_energy": "N 65%, C 33%", "motion": "stretches C–N"}, {"frequency_cm-1": 1399, "symmetry": "Au", "relative_intensity": 2, "raman_active": false, "kinetic_energy": "N 74%, C 24%", "motion": "stretches C–N"}, {"frequency_cm-1": 1467, "symmetry": "Ag", "relative_intensity": null, "raman_active": true, "kinetic_energy": "N 87%", "motion": "stretches N–N"}, {"frequency_cm-1": 1516, "symmetry": "Au", "relative_intensity": 0, "raman_active": false, "kinetic_energy": "C 49%, N 41%", "motion": "stretches C–N"}, {"frequency_cm-1": 1522, "symmetry": "Au", "relative_intensity": 19, "raman_active": false, "kinetic_energy": "C 52%, N 33%, H 15%", "motion": "stretches C–N"}, {"frequency_cm-1": 1527, "symmetry": "Ag", "relative_intensity": null, "raman_active": true, "kinetic_energy": "N 54%, C 38%", "motion": "stretches C–N"}, {"frequency_cm-1": 1540, "symmetry": "Ag", "relative_intensity": null, "raman_active": true, "kinetic_energy": "C 54%, N 31%", "motion": "stretches C–N"}, {"frequency_cm-1": 1669, "symmetry": "Ag", "relative_intensity": null, "raman_active": true, "kinetic_energy": "H 93%", "motion": "bends H₂O groups"}, {"frequency_cm-1": 1673, "symmetry": "Au", "relative_intensity": 10, "raman_active": false, "kinetic_energy": "H 94%", "motion": "bends H₂O groups"}, {"frequency_cm-1": 2141, "symmetry": "Au", "relative_intensity": 14, "raman_active": false, "kinetic_energy": "C 59%, N 41%", "motion": "stretches C–N"}, {"frequency_cm-1": 2145, "symmetry": "Ag", "relative_intensity": null, "raman_active": true, "kinetic_energy": "C 59%, N 41%", "motion": "stretches C–N"}, {"frequency_cm-1": 3223, "symmetry": "Ag", "relative_intensity": null, "raman_active": true, "kinetic_energy": "H 94%", "motion": "stretches O–H"}, {"frequency_cm-1": 3226, "symmetry": "Au", "relative_intensity": 100, "raman_active": false, "kinetic_energy": "H 94%", "motion": "stretches O–H"}, {"frequency_cm-1": 3227, "symmetry": "Ag", "relative_intensity": null, "raman_active": true, "kinetic_energy": "H 91%", "motion": "stretches C–H"}, {"frequency_cm-1": 3228, "symmetry": "Au", "relative_intensity": 13, "raman_active": false, "kinetic_energy": "H 91%", "motion": "stretches C–H"}, {"frequency_cm-1": 3271, "symmetry": "Au", "relative_intensity": 4, "raman_active": false, "kinetic_energy": "H 91%", "motion": "stretches C–H"}, {"frequency_cm-1": 3271, "symmetry": "Ag", "relative_intensity": null, "raman_active": true, "kinetic_energy": "H 91%", "motion": "stretches C–H"}, {"frequency_cm-1": 3398, "symmetry": "Au", "relative_intensity": 76, "raman_active": false, "kinetic_energy": "H 94%", "motion": "stretches O–H"}, {"frequency_cm-1": 3405, "symmetry": "Ag", "relative_intensity": null, "raman_active": true, "kinetic_energy": "H 94%", "motion": "stretches O–H"}]}, "structure": {"cell": {"a": 5.861, "b": 6.671, "c": 8.668, "alpha": 84.17, "beta": 82.53, "gamma": 70.99}, "sites": [["Fe", "1a", 0, 0, 0], ["C", "2i", 0.0681, 0.7643, 0.7222], ["C", "2i", 0.2396, 0.3575, 0.2497], ["C", "2i", 0.3174, 0.1649, 0.7449], ["O", "2i", 0.3054, 0.7701, 0.041], ["N", "2i", 0.0369, 0.353, 0.3462], ["N", "2i", 0.0559, 0.5608, 0.5139], ["N", "2i", 0.0624, 0.1729, 0.1467], ["N", "2i", 0.1742, 0.1158, 0.835], ["N", "2i", 0.2575, 0.249, 0.1295], ["H", "2i", 0.2295, 0.7998, 0.6717], ["H", "2i", 0.3614, 0.4392, 0.2735], ["H", "2i", 0.3279, 0.764, 0.1518], ["H", "2i", 0.4574, 0.7881, 0.9863], ["S", "2i", 0.4784, 0.7643, 0.3735]], "relaxed_in": "r²SCAN+rVV10", "starting_structure": "a measured one from the Crystallography Open Database"}, "ground_state": {"method": "r²SCAN+rVV10", "program": "dft", "energy_above_hull_meV_per_atom": 336, "magnetic_order": "none", "kind_of_order_is_decided_in_this_method": false}, "notes_on_the_results": {"notes": ["The Born charges, as means over directions and each element's atoms, are −0.70 for Fe, 0.56 for C, −0.96 for O, −0.25 for N, 0.46 for H and −1.00 for S. A line's dipole needn't follow from the mean Born charges, since their principal values run from −2.29 to 1.73 for Fe, from −0.32 to 2.11 for C, from −1.44 to −0.34 for O, from −2.69 to 1.66 for N, from 0.12 to 1.58 for H and from −1.61 to −0.43 for S.", "The remaining notes are on the crystal's structure and ground state.", "Its volume ends 8% smaller than in the measured structure from which it began. The calculation leaves out thermal and zero-point expansion.", "An atom of Fe has a shortest bond of 1.90 Å, against 2.11 in the starting structure. So it may have ended in a lower spin state than the real crystal's, and then the structure, moments and gap aren't the real one's.", "With one of its ions in another spin state, the crystal lies about as low, and the real one may be in that state.", "At its size, the gap in r²SCAN+rVV10 is typically 20 to 40% too narrow, by our tests, and can be under half the real one."]}, "run_times": {"this_property": ["r²SCAN+rVV10 finite-difference Γ-point phonons with their ground state (29 atoms, 140 k-points): 12 min on 16 vCPUs (AMD EPYC).", "r²SCAN DFPT permittivity and Born charges with their ground state (29 atoms, 140 k-points, further k-points of its own for the field's response): 20 s on 16 vCPUs (AMD EPYC).", "Together these used 3.3 vCPU-hours."]}}